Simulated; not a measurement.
{"formula": "C4H2CuN2O2", "space_group": "C2/c", "property": "Bader charges", "method": {"name": "r²SCAN+rVV10, with Bader's analysis of the density", "program": "our DFT code", "known_error": "In our tests on over 100 crystals, our DFT code's and VASP's mean charges of an element differed by 0.01 e in the median, and by about 0.3 e at most, in perchlorates, where our DFT code's match a calculation with all the electrons."}, "notes": ["Sites are numbered by element in the order of the structure's list, and are given only where an element's atoms differ by 0.05 e or more.", "A Bader charge is not an oxidation state: in a salt it's usually smaller, and in an alloy it also counts how the atoms share the space.", "Our own script averages the atoms' charges, and gives any maximum of the density on a bond between two like atoms of a non-metal or metalloid to those atoms.", "The remaining notes are on the crystal's structure and ground state.", "r²SCAN binds monovalent Cu in oxides too weakly against divalent Cu and the metal, by about 0.1 eV for each Cu atom in our test against measurement. So it makes Cu₂O unstable against CuO and Cu, though the real one is stable.", "Without a U, the gap in r²SCAN+rVV10 of a compound with moments on an open d shell can be several times too narrow.", "r²SCAN+rVV10 can choose the wrong magnetic order, or give one to a crystal that really has none."], "values": {"mean_charges_e": {"Cu": 1.18, "C": 0.63, "O": -1.21, "N": -0.77, "H": 0.13}, "charges_of_unlike_sites_e": {"C1": -0.01, "C2": 0.43, "C3": 0.45, "C4": 1.66, "O1": -1.24, "O2": -1.19}, "mean_basin_volumes_Å3": {"Cu": 11.0, "C": 9.4, "O": 14.7, "N": 11.2, "H": 5.9}}, "structure": {"cell": {"a": 15.058, "b": 4.832, "c": 12.88, "beta": 100.56}, "sites": [["Cu", "8f", 0.2415, 0.168, 0.3526], ["C", "8f", 0.0829, 0.215, 0.9424], ["C", "8f", 0.1089, 0.3916, 0.8686], ["C", "8f", 0.1353, 0.3, 0.0377], ["C", "8f", 0.1485, 0.1958, 0.1456], ["O", "8f", 0.1141, -0.0164, 0.1724], ["O", "8f", 0.2053, 0.3468, 0.2131], ["N", "8f", 0.1731, 0.4319, 0.4174], ["N", "8f", 0.1886, 0.4875, 0.5204], ["H", "8f", 0.0331, 0.0531, 0.9277], ["H", "8f", 0.0876, 0.3969, 0.7843]], "relaxed_in": "r²SCAN+rVV10", "starting_structure": "a measured one from the Crystallography Open Database"}, "ground_state": {"method": "r²SCAN+rVV10", "program": "our DFT code", "energy_above_hull_meV_per_atom": 251, "magnetic_order": "antiferromagnetic"}, "notes_on_the_results": {"notes": ["The basins leave out 2% of the cell, where the density is under 0.001 electrons per bohr³."]}, "run_times": {"this_property": ["Our DFT code, r²SCAN+rVV10 single point with Bader charges (44 atoms, 96 k-points, spin-polarised): 2.3 min on 16 vCPUs (AMD EPYC)."]}}